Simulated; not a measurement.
{"material": "amorphous SiO₂/largely crystalline HfO₂ with an oxide layer of 50% U and 50% Zr", "family": "dipole layers between amorphous silica and largely crystalline hafnia", "design": {"dopant": "U", "codopant": "Zr", "share": 50}, "added_cations_1e14_per_cm2": {"U": 3.63, "Zr": 3.63}, "method": "Learned potentials made this structure. NEP89 quenched the two films, and PET-MAD relaxed them, and then, with every mass set to 25 u, melted the middle of the stack at 5000 K, held it at 3200 K for 4.5 ps, cooled it to 1400 K in 9 ps and then to 100 K, and relaxed it. r²SCAN at 500 eV (PAW, Γ point, dipole correction) then relaxed it for up to 12 steps, towards 0.12 eV/Å. Atoms tagged 0 stayed where the potentials put them, and those tagged 2 moved as one body. The undoped stacks' and crystalline oxides' values were calculated beforehand in the DFT code, with the same PAW files. A threshold shift is the vacuum step of a blank, which is the same stack with a layer of HfO₂, less this stack's.", "check_against_measurements": "This method missed its check: for six elements, differences between mean shifts were 0.32 V off, where 0.25 was allowed and predicting no change gives 0.44. That supports a large change's direction, and not its size. The other quantities are unchecked. No measured shift was compared for U. No measured shift was compared for Zr.", "limits": "There is no silicon channel, gate metal or fixed charge, and the layer was put at the interface by hand. The potentials have no explicit long-range electrostatics. PET-MAD's energies favour large dipoles more than r²SCAN's do, so it probably exaggerates differences between layers. The slab's free faces can set its gap. The melt's height is fixed by an assumed volume for each oxide, which the added thickness mostly repeats.", "note": "This is one small glass. Its step scatters from glass to glass by 0.6 to 1.2 V, depending on the layer, so only the mean of many is a prediction. A state's shares are as the DFT code divides it among the atoms, and another division would give other shares.", "zero_of_the_shifts": "The blank only adds HfO₂ to HfO₂, which should shift nothing, yet its vacuum step lies 0.26 ± 0.05 V from that of the stack with no layer, for an unknown cause. So the zero of these shifts is unsure by about that much, and those from the blank were mostly more negative than the measured ones. This layer's mean shift is negative from the blank and positive from the stack with no layer, so the calculation doesn't show which way it moves a threshold.", "threshold_shift_of_all_cells_V": {"mean": -0.184, "standard_error": 0.067, "cells": 123, "mean_from_the_stack_with_no_layer": 0.084}, "r2SCAN": {"vacuum_step_hafnia_less_silica_eV": -1.397, "slab_gap_eV": 1.366, "highest_filled_state_shares": {"O": 0.94, "Si": 0.02, "Hf": 0.02, "U": 0.0, "Zr": 0.02}, "lowest_empty_state_shares": {"O": 0.13, "Si": 0.0, "Hf": 0.0, "U": 0.86, "Zr": 0.0}, "threshold_shift_V": -0.229, "largest_force_left_eV_per_angstrom": 0.157, "dopants": {"U": {"effective_coordination_number": 5.21, "oxygen_bond_angstrom": 2.061, "share_of_its_oxygens_on_Si": 0.35, "share_of_its_oxygens_on_Hf": 0.35}, "Zr": {"effective_coordination_number": 5.41, "oxygen_bond_angstrom": 2.073, "share_of_its_oxygens_on_Si": 0.25, "share_of_its_oxygens_on_Hf": 0.5}}, "Si_O_Si_bridges": 42, "oxygens_on_one_Si": 12, "O_O_bonds": 0}, "structure_from_the_learned_potentials": {"cell_angstrom": [10.5, 10.5, 30.0], "elements": "O Si O O O O O O O O O O O Si Si Si O O Si Si O O O O Si Si O Si Si O Si O Si O O O O Si O Si Si O O O Si O O O O O Si O O O O O O O Si O Si O Si O O Si Si Si Si O O O O Hf O O O Hf O O O Hf O O Hf O O Hf Hf O O Hf O O O O Hf O O O O Hf Hf O Hf O Hf Hf O Hf O O O Hf O O Hf O O Hf O O O Hf Hf O Hf O O O O Hf Hf O O Hf O O O O O Hf O O O O O O O O O O U O O Zr O U O O Zr O O O O Zr U O U O O Zr", "tags": "1001100011101111001100100000111001101100011111010110100111100001110011001211212221112211222111111221212222212112122211212211211122122112211122211111111111111111111111111111", "positions_angstrom": [[4.452, 9.93, 13.358], [8.002, 7.991, 6.232], [7.133, 3.147, 7.603], [7.879, 6.527, 9.629], [1.057, 6.057, 10.542], [8.863, 3.274, 5.695], [6.727, 7.056, 5.846], [1.797, 2.548, 8.682], [10.431, 5.459, 15.979], [8.665, 10.07, 18.545], [3.518, 6.138, 11.246], [3.029, 1.208, 6.768], [9.777, 9.871, 12.281], [5.506, 10.246, 12.131], [9.372, 1.921, 13.598], [2.703, 7.228, 15.77], [7.755, 9.486, 5.57], [6.931, 1.698, 5.346], [4.855, 5.443, 11.826], [2.861, 9.698, 13.748], [6.109, 5.636, 7.978], [7.339, 0.576, 7.707], [0.244, 3.503, 10.479], [2.779, 5.827, 8.584], [5.842, 5.8, 6.391], [6.678, 1.872, 8.473], [9.803, 2.257, 8.151], [6.895, 0.259, 6.148], [4.267, 8.802, 9.624], [4.093, 7.245, 16.663], [0.338, 4.858, 11.376], [10.271, 7.116, 8.363], [10.006, 3.238, 6.832], [1.916, 10.02, 12.416], [0.494, 10.457, 17.178], [5.298, 10.439, 6.15], [5.721, 5.162, 10.452], [7.009, 2.277, 11.673], [10.113, 4.796, 7.278], [2.876, 5.554, 6.984], [8.895, 7.682, 9.022], [7.094, 2.127, 10.027], [8.351, 1.686, 12.356], [7.017, 9.58, 12.044], [8.529, 8.959, 11.793], [0.357, 1.612, 12.954], [8.03, 8.326, 7.817], [1.514, 7.777, 16.73], [1.516, 6.285, 6.399], [4.689, 9.771, 10.826], [0.552, 0.329, 11.966], [4.183, 9.732, 8.316], [2.451, 2.926, 14.691], [0.881, 2.665, 6.183], [4.234, 6.1, 6.26], [8.97, 8.75, 10.218], [7.566, 5.14, 17.318], [2.8, 8.114, 9.819], [2.523, 6.523, 10.035], [3.01, 3.944, 6.791], [10.464, 6.344, 6.939], [6.355, 4.455, 5.576], [4.367, 0.51, 7.354], [9.25, 5.198, 11.59], [0.501, 0.904, 10.398], [6.284, 6.278, 9.421], [2.219, 2.569, 7.102], [7.271, 3.165, 5.99], [0.399, 2.258, 9.461], [5.416, 7.652, 9.495], [9.401, 7.14, 5.933], [5.075, 1.674, 8.256], [3.91, 9.96, 20.858], [9.197, 10.06, 24.226], [7.4, 1.942, 20.971], [0.448, 7.164, 21.057], [5.696, 8.596, 22.832], [9.346, 6.03, 20.474], [2.197, 0.819, 22.646], [2.198, 3.344, 22.834], [7.447, 0.853, 24.602], [7.392, 8.574, 19.204], [7.999, 6.103, 14.849], [9.444, 8.417, 16.178], [7.446, 7.478, 23.122], [3.945, 6.104, 24.593], [0.806, 2.685, 16.665], [3.895, 3.304, 19.263], [2.197, 10.061, 24.227], [3.948, 8.912, 24.653], [9.195, 0.814, 22.643], [5.748, 0.649, 20.553], [9.462, 7.423, 18.818], [0.362, 10.0, 20.165], [2.196, 4.493, 18.997], [7.541, 7.259, 20.864], [7.709, 3.677, 18.707], [3.947, 0.854, 24.597], [2.197, 8.594, 22.835], [7.252, 2.455, 17.061], [5.698, 6.07, 22.641], [2.162, 5.916, 20.552], [3.947, 2.229, 23.126], [9.197, 3.339, 22.837], [5.697, 4.813, 24.222], [7.444, 3.664, 24.652], [3.945, 7.48, 23.124], [0.486, 3.344, 19.35], [7.446, 8.912, 24.649], [3.939, 8.554, 19.439], [3.884, 2.013, 20.93], [0.448, 3.661, 24.652], [9.542, 4.753, 18.761], [5.698, 10.062, 24.226], [9.198, 8.591, 22.834], [0.444, 6.102, 24.602], [9.103, 0.69, 20.395], [3.949, 7.228, 21.041], [9.2, 6.063, 22.641], [2.125, 0.55, 20.486], [2.191, 6.068, 22.643], [3.947, 3.663, 24.652], [0.439, 4.672, 20.847], [0.767, 8.709, 18.365], [0.446, 7.474, 23.127], [5.555, 7.184, 19.132], [5.708, 5.762, 20.571], [4.31, 4.264, 12.794], [0.447, 8.91, 24.654], [7.446, 6.105, 24.594], [0.975, 4.76, 12.851], [2.196, 4.812, 24.225], [7.446, 2.226, 23.128], [2.21, 7.398, 19.183], [3.986, 4.708, 20.773], [0.447, 2.226, 23.126], [5.697, 3.346, 22.832], [5.491, 4.62, 18.701], [5.309, 2.237, 14.97], [7.466, 9.946, 20.764], [5.699, 0.82, 22.645], [9.197, 4.811, 24.226], [0.445, 0.851, 24.598], [5.663, 9.733, 18.955], [5.538, 1.945, 18.977], [5.894, 6.343, 12.7], [7.5, 4.76, 20.439], [8.534, 7.564, 12.6], [2.263, 0.252, 14.868], [3.926, 0.253, 16.771], [6.898, 10.35, 16.282], [2.572, 5.627, 15.237], [5.685, 1.319, 16.819], [9.22, 2.244, 19.041], [7.184, 7.675, 17.301], [5.794, 6.256, 17.238], [0.483, 1.965, 20.957], [7.884, 5.6, 13.018], [5.491, 5.076, 15.492], [2.489, 9.852, 18.747], [9.036, 6.53, 16.833], [9.157, 0.936, 14.854], [5.743, 1.354, 12.109], [2.14, 1.938, 18.927], [9.406, 3.474, 14.109], [0.72, 4.212, 14.762], [2.126, 1.256, 16.681], [6.956, 3.773, 12.335], [4.097, 3.933, 14.891], [3.88, 2.856, 17.051], [2.768, 8.21, 14.427], [8.954, 10.251, 16.436]]}, "structure_after_r2SCAN": {"cell_angstrom": [10.5, 10.5, 30.0], "elements": "O Si O O O O O O O O O O O Si Si Si O O Si Si O O O O Si Si O Si Si O Si O Si O O O O Si O Si Si O O O Si O O O O O Si O O O O O O O Si O Si O Si O O Si Si Si Si O O O O Hf O O O Hf O O O Hf O O Hf O O Hf Hf O O Hf O O O O Hf O O O O Hf Hf O Hf O Hf Hf O Hf O O O Hf O O Hf O O Hf O O O Hf Hf O Hf O O O O Hf Hf O O Hf O O O O O Hf O O O O O O O O O O U O O Zr O U O O Zr O O O O Zr U O U O O Zr", "tags": "1001100011101111001100100000111001101100011111010110100111100001110011001211212221112211222111111221212222212112122211212211211122122112211122211111111111111111111111111111", "positions_angstrom": [[4.528, 9.991, 13.281], [8.002, 7.991, 6.232], [7.133, 3.147, 7.603], [7.898, 6.528, 9.658], [1.08, 6.074, 10.525], [8.863, 3.274, 5.695], [6.727, 7.056, 5.846], [1.797, 2.548, 8.682], [10.524, 5.68, 15.482], [8.809, 10.187, 18.193], [3.544, 6.152, 11.223], [3.029, 1.208, 6.768], [9.863, 9.849, 12.246], [5.587, 10.307, 12.069], [9.49, 1.973, 13.422], [2.881, 7.218, 15.455], [7.755, 9.486, 5.57], [6.931, 1.698, 5.346], [4.881, 5.434, 11.738], [2.941, 9.654, 13.54], [6.109, 5.636, 7.978], [7.339, 0.576, 7.707], [0.194, 3.51, 10.424], [2.779, 5.827, 8.584], [5.842, 5.8, 6.391], [6.678, 1.872, 8.473], [9.803, 2.257, 8.151], [6.895, 0.259, 6.148], [4.303, 8.814, 9.614], [4.282, 7.37, 16.306], [0.431, 4.825, 11.334], [10.271, 7.116, 8.363], [10.006, 3.238, 6.832], [2.006, 10.021, 12.23], [0.557, 10.697, 16.824], [5.298, 10.439, 6.15], [5.738, 5.143, 10.386], [7.072, 2.325, 11.608], [10.113, 4.796, 7.278], [2.876, 5.554, 6.984], [8.895, 7.682, 9.022], [7.131, 2.157, 9.99], [8.446, 1.743, 12.212], [7.096, 9.657, 12.019], [8.575, 9.0, 11.745], [0.468, 1.638, 12.795], [8.03, 8.326, 7.817], [1.717, 7.805, 16.385], [1.516, 6.285, 6.399], [4.78, 9.807, 10.775], [0.618, 0.315, 11.85], [4.183, 9.732, 8.316], [2.574, 2.778, 14.543], [0.881, 2.665, 6.183], [4.234, 6.1, 6.26], [8.99, 8.785, 10.18], [7.616, 5.018, 16.992], [2.833, 8.135, 9.832], [2.544, 6.544, 10.02], [3.01, 3.944, 6.791], [10.464, 6.344, 6.939], [6.355, 4.455, 5.576], [4.367, 0.51, 7.354], [9.4, 5.247, 11.735], [0.493, 0.874, 10.302], [6.308, 6.289, 9.4], [2.219, 2.569, 7.102], [7.271, 3.165, 5.99], [0.39, 2.256, 9.424], [5.444, 7.66, 9.498], [9.401, 7.14, 5.933], [5.075, 1.674, 8.256], [4.041, 10.059, 20.329], [9.345, 10.168, 23.785], [7.577, 2.084, 20.502], [0.586, 7.244, 20.639], [5.845, 8.704, 22.392], [9.484, 6.09, 20.092], [2.345, 0.927, 22.205], [2.346, 3.452, 22.393], [7.596, 0.961, 24.161], [7.55, 8.66, 18.875], [7.991, 6.291, 14.792], [9.808, 8.47, 16.217], [7.594, 7.586, 22.681], [4.093, 6.212, 24.153], [0.938, 2.888, 16.51], [4.024, 3.48, 18.886], [2.345, 10.169, 23.786], [4.096, 9.02, 24.213], [9.343, 0.921, 22.202], [5.899, 0.836, 20.118], [9.556, 7.535, 18.57], [0.524, 10.087, 19.729], [2.349, 4.658, 18.561], [7.649, 7.339, 20.482], [7.769, 3.564, 18.402], [4.095, 0.962, 24.156], [2.345, 8.702, 22.394], [7.594, 2.068, 16.728], [5.846, 6.178, 22.2], [2.29, 6.06, 20.125], [4.095, 2.337, 22.686], [9.345, 3.447, 22.397], [5.845, 4.921, 23.782], [7.592, 3.771, 24.211], [4.093, 7.588, 22.683], [0.644, 3.47, 18.849], [7.594, 9.02, 24.208], [4.056, 8.684, 18.905], [4.091, 2.1, 20.477], [0.596, 3.768, 24.211], [9.707, 4.917, 18.274], [5.846, 10.17, 23.785], [9.347, 8.699, 22.393], [0.592, 6.21, 24.161], [9.288, 0.781, 20.006], [4.099, 7.349, 20.554], [9.348, 6.171, 22.2], [2.25, 0.641, 20.066], [2.339, 6.176, 22.203], [4.096, 3.771, 24.211], [0.577, 4.759, 20.387], [0.812, 8.803, 17.869], [0.594, 7.582, 22.687], [5.746, 7.451, 18.707], [5.789, 5.945, 20.127], [4.382, 4.188, 12.638], [0.596, 9.018, 24.213], [7.594, 6.212, 24.153], [1.218, 4.596, 12.708], [2.345, 4.92, 23.784], [7.594, 2.334, 22.687], [2.315, 7.614, 18.814], [4.112, 4.808, 20.428], [0.595, 2.334, 22.685], [5.845, 3.454, 22.391], [5.375, 4.955, 18.25], [5.56, 2.307, 14.738], [7.588, 10.064, 20.379], [5.848, 0.928, 22.204], [9.345, 4.919, 23.785], [0.593, 0.959, 24.157], [5.853, 10.041, 18.436], [5.865, 2.319, 18.59], [5.927, 6.35, 12.611], [7.568, 4.86, 19.938], [8.5, 7.578, 12.515], [2.281, 0.105, 14.716], [4.181, 0.286, 16.335], [6.984, 10.179, 15.78], [2.766, 5.574, 15.064], [5.896, 1.186, 16.522], [9.391, 2.359, 18.669], [7.448, 7.69, 16.981], [5.98, 6.345, 16.804], [0.638, 2.052, 20.515], [7.89, 5.646, 12.998], [5.612, 5.106, 15.116], [2.595, 10.045, 18.167], [9.178, 6.445, 16.692], [9.28, 0.937, 14.613], [5.812, 1.414, 12.064], [2.313, 2.075, 18.565], [9.51, 3.497, 13.997], [0.849, 4.2, 14.628], [2.241, 1.283, 16.413], [7.045, 3.835, 12.243], [4.226, 3.859, 14.701], [4.016, 2.849, 16.733], [2.893, 8.109, 14.061], [8.99, 10.245, 16.129]]}, "run_times": ["melt and quench of 2 cells with the learned potential PET-MAD, 64 runs (172 atoms): 4,223 to 6,069 s each on 4 vCPUs (AMD EPYC).", "r²SCAN relaxation, 127 runs (172 atoms): 439 to 5,403 s each on 16 vCPUs (AMD EPYC, Intel Xeon).", "HSE06 single point, 4 runs (172 atoms): 706 to 1,193 s each on 16 vCPUs (AMD EPYC, Intel Xeon)."]}